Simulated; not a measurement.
{"formula": "BaGe2Te4", "space_group": "I4/m", "property": "plasma frequency and Fermi velocity", "method": {"name": "r²SCAN+rVV10", "program": "The DFT code and BoltzTraP2 26.3.1", "known_error": "In our tests on 28 metals, its plasma frequencies missed the measured ones by 13% in the median and were mostly too high, most of all in the magnets Fe and FeSn, at 1.7 and 2.6 times the measured."}, "notes": ["BoltzTraP2 interpolated the bands from 2547 irreducible k-points. The sums over the Fermi surface are at 300 K, without spin–orbit coupling. The plasma frequency is Drude's, unscreened. All electrons are taken to have one mean free path λ, which isn't calculated. Correlations that make electrons heavier are left out."], "values": {"plasma_frequency_eV": 2.72, "rms_fermi_velocity_1e5_m_per_s": 6.01, "resistivity_times_mean_free_path_1e-16_ohm_m2": 42.2, "lowest_plasma_frequency_eV": 2.2, "highest_plasma_frequency_eV": 3.55, "resistivity_times_mean_free_path_along_best_axis_1e-16_ohm_m2": 25.4, "resistivity_times_mean_free_path_along_worst_axis_1e-16_ohm_m2": 62.9}, "structure": {"cell": {"a": 8.59, "c": 6.553}, "sites": [["Ba", "2a", 0, 0, 0], ["Ge", "4d", 0, 0.5, 0.25], ["Te", "8h", 0.2072, 0.3559, 0]], "relaxed_in": "r²SCAN+rVV10", "starting_structure": "a calculated one from the Alexandria database"}, "ground_state": {"method": "r²SCAN+rVV10", "program": "dft", "energy_above_hull_meV_per_atom": 123, "magnetic_order": "none"}, "notes_on_the_results": {"notes": ["The plasma frequency is 2.20 eV in the ab plane and 3.55 along c, with a root mean square of 2.72. On their own k-mesh, these sums have 0.27 states per eV and atom at the Fermi level.", "The resistivity times λ is 62.9 × 10⁻¹⁶ Ω m² in the ab plane and 25.4 along c, with a harmonic mean of 42.2."]}, "run_times": {"this_property": ["r²SCAN+rVV10 single point with band energies, 9 runs (7 atoms, 192 k-points): from 6 s (bands at 52 k-points) to 76 s (bands at 2,547 k-points) on 16 vCPUs, summing to 2.9 min.", "BoltzTraP2, band interpolation and Boltzmann transport, 5 runs (7 atoms, 2 bands): from 2 s (52 irreducible k-points) to 39 s (2,547 irreducible k-points) on 4 vCPUs (AMD EPYC), summing to 50 s.", "Together these used 49 vCPU-minutes."]}}